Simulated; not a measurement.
{"formula": "Mg3Pt4In4", "space_group": "Immm", "property": "optical response and colour of a metal", "method": {"name": "r²SCAN", "program": "dft", "known_error": "In our tests on 21 metals, its reflectance near 633 nm missed the measured one by 4 percentage points in the median, but by 19 to 28 in copper, TiN and AuAl₂, and in an earlier test by 38 in VN."}, "notes": ["The spectrum is that of independent particles, without local fields or spin–orbit coupling. The free electrons' damping isn't calculated, but taken as 0.1 eV. The transitions between bands are smeared by 0.1 eV, and their lifetimes, which would smooth peaks and dips, are left out.", "A reflectance is a flat surface's at normal incidence, and the colour is that of its mirror reflection in daylight. They and ε are means over polarisations. The film is free-standing and has that mean ε, and the sunlight is AM1.5G. The sphere is far smaller than the wavelength, and a value for a range is a mean over photon energy.", "The lowest plasmon is taken as the first energy at which ε₁ rises through zero with an ε₂ under 2, or under 5 if that zero is sharp. The strongest peak of energy loss can lie far higher. Over 8 eV ε₁ often grazes zero, so the plasmon can be many eV wide, and another zero could have counted. Its energy hasn't been tested against measurement."], "values": {"unscreened_plasma_energy_of_free_electrons_eV": 5.1, "least_unscreened_plasma_energy_over_polarisations_eV": 4.52, "polarisation_of_plasmon_and_onset": "along c", "lowest_plasmon_eV": 11.27, "interband_onset_eV": null, "reflectance_percent": {"450 nm": 63, "550 nm": 65, "633 nm": 71, "650 nm": 72}, "permittivity_at_633_nm": {"ε1": -14, "ε2": 16}, "interband_ε2": {"0.5 eV": 98, "0.75 eV": 86, "1 eV": 43, "1.25 eV": 32, "1.5 eV": 28, "2 eV": 15, "3 eV": 8.9, "5 eV": 6.0}, "plasmonic_quality_−ε1/ε2_at_633_nm": 0.89, "colour_CIELAB": {"L*": 85, "a*": 3, "b*": 3, "C*": 4}, "sunlight_absorbed_by_an_opaque_piece_percent": 28, "daylight_through_a_10_nm_film_percent": 27, "width_of_hyperbolic_range_eV": 0.0, "absorption_of_a_small_sphere_in_water_um2_per_um3": {"400 to 700 nm": 19, "700 to 1350 nm": 3.3}, "mean_interband_ε2_from_800_to_2500_nm": 55}, "structure": {"cell": {"a": 3.136, "b": 8.116, "c": 16.307}, "sites": [["Mg", "2a", 0, 0, 0], ["Mg", "4j", 0.5, 0, 0.4079], ["Pt", "4h", 0, 0.2183, 0.5], ["Pt", "4i", 0, 0, 0.2614], ["In", "8l", 0, 0.3041, 0.3393]], "relaxed_in": "r²SCAN", "starting_structure": "a calculated one from the Alexandria database"}, "ground_state": {"method": "r²SCAN", "program": "dft", "energy_above_hull_meV_per_atom": 96, "magnetic_order": "none"}, "notes_on_the_results": {"notes": ["The free electrons' plasma energy is 5.10 eV (5.1 along a, 4.5 along b and 5.6 along c). The plasmon is given for light polarised along c, where the crystal conducts best. With the transitions between bands, the lowest plasmon lies at 11.27 eV, where that polarisation's ε₁ rises through zero and ε₂, with the free electrons' part, is 1.5.", "For light polarised along c, the ε₂ of the transitions between bands is already over 1 at 0.3 eV, the lowest energy that is looked at, so no onset is given. A clear window, in which it stays under 1 just above the plasmon, is looked for only where the plasmon lies under 5 eV.", "At 633 nm, depending on the polarisation, it reflects 68% along a, 74% along b and 70% along c, a contrast of 6 points.", "The absorption of a small sphere of it in water has no strong, clear peak between 0.5 and 5 eV, but rises to 85 μm² per μm³ by 5 eV. The sphere's plasmon needs ε₁ near −3.5 and a small ε₂."]}, "run_times": {"this_property": ["r²SCAN single point with independent-particle optics (11 atoms, 320 k-points, 160-point k-mesh for the optics, 159 bands, k·p interpolation between the k-points): 3.9 min on 4 vCPUs (Intel Xeon)."]}}